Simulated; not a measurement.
{"formula": "Zn3V2O8", "space_group": "Cmce", "property": "core-level shift in X-ray photoemission", "of": {"line": "O 1s", "reference": "IrO₂, in space group 136"}, "method": {"name": "r²SCAN without spin–orbit coupling, with a core electron taken out of one atom in a supercell of 104 atoms, and the valence electrons relaxed (ΔSCF). Our own script subtracts the reference crystal's result", "program": "VASP 6.6.1, with our DFT code and pydefect 0.10.1 for a charged supercell's images", "known_error": "In our tests on 16 lines of oxides with a gap, 11 shifts were 0.4 to 1.5 eV above the measured ones, by 1.1 on average, and the others, which were Ti's and those of the narrow-gap Bi₂O₂Se, were up to 0.8 below them."}, "notes": ["The hole leaves the supercell charged. The screening part includes a correction of +0.42 eV for its periodic images, with the electrons' permittivity of 4.5 to 4.6 that our DFT code gives in r²SCAN.", "Counted from the valence band's top, as the known error's measurements of such crystals are too, a shift tells as much of that top as of the atom's charge. Counted from the Fermi level, as most spectra are, the line would lie higher by up to that top's real distance from the conduction band. The top is r²SCAN's, whose error differs between kinds of state, so a small shift between two crystals with unlike tops may be the functional's.", "The sites of O are numbered as the structure lists them, and a value without a site is the mean over its atoms.", "A positive shift is a higher binding energy than the reference's. The initial-state part is from the level's depth in the ground state, and the screening part is positive where the hole is screened less well than in the reference. Satellites, vibrations and surfaces are left out.", "The level's depth is from the crystal's own cell, and the screening part from two runs of the supercell with the same settings, with the hole and without. There the hole's atom is a species of its own, and the others may have softer PAW files.", "The reference was calculated at its measured structure.", "The remaining notes are on the crystal's structure and ground state.", "In our tests on thirteen oxides of pentavalent V, the gap in r²SCAN was from 13% narrower than the measured one to 30% wider, and more often wider."], "values": {"binding_energy_from_the_valence_band_top_eV": 528.33, "binding_energy_shift_eV": -1.67, "initial_state_part_eV": -2.84, "screening_part_eV": 1.16, "binding_energy_from_the_valence_band_top_by_site_eV": {"O1": 528.41, "O2": 528.37, "O3": 528.26}, "binding_energy_shift_by_site_eV": {"O1": -1.59, "O2": -1.63, "O3": -1.74}, "initial_state_part_by_site_eV": {"O1": -2.78, "O2": -2.84, "O3": -2.86}, "screening_part_by_site_eV": {"O1": 1.2, "O2": 1.22, "O3": 1.12}, "counted_from": "the valence band's top", "reference_counted_from": "the Fermi level"}, "structure": {"cell": {"a": 6.052, "b": 11.54, "c": 8.243}, "sites": [["Zn", "4a", 0, 0, 0], ["Zn", "8e", 0.25, 0.1361, 0.25], ["V", "8f", 0, 0.1223, 0.6202], ["O", "8f", 0, 0.0005, 0.7547], ["O", "8f", 0, 0.2501, 0.2277], ["O", "16g", 0.2284, 0.1183, 0.5011]], "relaxed_in": "r²SCAN", "starting_structure": "a calculated one from the Materials Project"}, "ground_state": {"method": "r²SCAN", "program": "our DFT code", "energy_above_hull_meV_per_atom": 0, "magnetic_order": "none"}, "run_times": {"this_property": ["Our DFT code, r²SCAN DFPT permittivity and Born charges with their ground state (26 atoms, 45 k-points): 1.7 min on 16 vCPUs (AMD EPYC).", "pydefect, image-charge correction: 1 s on 4 vCPUs (Intel Xeon).", "Its runs, timed or not, include those on its reference."]}}